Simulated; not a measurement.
{"formula": "Cu2P2O7", "space_group": "C2/c", "property": "magnetic ground state among collinear orders", "method": {"name": "r²SCAN", "program": "dft", "known_error": "On insulators without a U in our tests, it told rightly whether a magnet has a net moment or is an antiferromagnet in 124 of 135, missed measured ordered moments by 0.4 μB on average, and gave an order to 9 of 22 that really have none."}, "notes": ["The moments are spins alone, and a site's is that within a sphere whose radius is about 0.4 of its atom's shortest bond.", "A label such as O3 counts that element's sites, in the structure's order."], "caution": "Some of these results are doubtful; see the notes after them.", "structure": {"cell": {"a": 7.037, "b": 8.11, "c": 9.226, "beta": 110.74}, "sites": [["Cu", "8f", 0.0247, 0.1867, 0.4913], ["P", "8f", 0.1924, 0.4883, 0.7068], ["O", "4e", 0, 0.5606, 0.25], ["O", "8f", 0.1279, 0.0009, 0.1369], ["O", "8f", 0.1633, 0.3515, 0.1206], ["O", "8f", 0.2233, 0.3427, 0.6138]], "relaxed_in": "r²SCAN", "starting_structure": "a measured one from the Crystallography Open Database"}, "values": {"magnetic_order": "antiferromagnetic", "kind_of_order_is_decided_in_this_method": true, "net_moment_μB_per_formula_unit": 0.0, "site_moments_μB": {"Cu": [0.72, -0.72], "O3": [0.04, -0.04], "O4": [0.05, -0.05]}, "list_of_orders": [{"order": "the ground state's order (spins opposed in all of the Cu–Cu pairs at 3.04 Å, none at 3.28 Å and none at 4.34 Å)", "energy_meV_per_magnetic_atom": -19.8}, {"order": "spins opposed in all of the Cu–Cu pairs at 3.04 Å, all at 3.28 Å and all at 4.34 Å", "energy_meV_per_magnetic_atom": -19.4}, {"order": "spins opposed in all of the Cu–Cu pairs at 3.04 Å, none at 3.28 Å and all at 4.34 Å", "energy_meV_per_magnetic_atom": -10.4}, {"order": "spins opposed in half of the Cu–Cu pairs at 3.04 Å, all at 3.28 Å and all at 4.34 Å", "energy_meV_per_magnetic_atom": -10.1}, {"order": "parallel spins", "energy_meV_per_magnetic_atom": 0}]}, "measured": ["The measured magnetic order is antiferromagnetic, down to 5 K, by electron spin resonance, on a powder (Janson et al., arXiv:1011.5393, 2010).", "A real order can be non-collinear, or repeat over a longer distance than any of the few arrangements that are calculated."], "ground_state": {"method": "r²SCAN", "program": "dft", "energy_above_hull_meV_per_atom": 0}, "notes_on_the_results": {"notes": ["By their coarse meshes of k-points, the list's energies can be several meV off.", "Spins are opposed in all of the Cu–Cu pairs at 3.06 Å and in none at 3.28 Å. The spins form (010) layers 1.0 to 3.0 Å apart, two up and two down.", "This is the lowest state found from 11 collinear starts. The list's distances and energies, per Cu, are from rougher runs with fewer k-points, on the structure relaxed from parallel spins. With the two compared states relaxed and with the full k-points, this state lies 20 meV per Cu below parallel spins. The list leaves out further states, from −9.7 up.", "Without a U, the gap in r²SCAN of a compound with moments on an open d shell can be several times too narrow."]}}